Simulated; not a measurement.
{"formula": "Mg5TiPd6", "space_group": "Cmmm", "property": "optical response and colour of a metal", "method": {"name": "r²SCAN", "program": "dft", "known_error": "In our tests on 21 metals, its reflectance near 633 nm missed the measured one by 4 percentage points in the median, but by 19 to 28 in copper, TiN and AuAl₂, and in an earlier test by 38 in VN."}, "notes": ["The spectrum is that of independent particles, without local fields or spin–orbit coupling. The free electrons' damping isn't calculated, but taken as 0.1 eV. The transitions between bands are smeared by 0.1 eV, and their lifetimes, which would smooth peaks and dips, are left out.", "A reflectance is a flat surface's at normal incidence, and the colour is that of its mirror reflection in daylight. They and ε are means over polarisations. The film is free-standing and has that mean ε, and the sunlight is AM1.5G. The sphere is far smaller than the wavelength, and a value for a range is a mean over photon energy.", "The lowest plasmon is taken as the first energy at which ε₁ rises through zero with an ε₂ under 2, or under 5 if that zero is sharp. The strongest peak of energy loss can lie far higher."], "values": {"unscreened_plasma_energy_of_free_electrons_eV": 4.64, "least_unscreened_plasma_energy_over_polarisations_eV": 3.36, "polarisation_of_plasmon_and_onset": "along a", "lowest_plasmon_eV": 7.98, "interband_onset_eV": null, "reflectance_percent": {"450 nm": 57, "550 nm": 61, "633 nm": 67, "650 nm": 67}, "permittivity_at_633_nm": {"ε1": -11, "ε2": 17}, "interband_ε2": {"0.5 eV": 89, "0.75 eV": 48, "1 eV": 31, "1.25 eV": 26, "1.5 eV": 25, "2 eV": 16, "3 eV": 9.4, "5 eV": 4.9}, "plasmonic_quality_−ε1/ε2_at_633_nm": 0.68, "colour_CIELAB": {"L*": 83, "a*": 3, "b*": 5, "C*": 6}, "sunlight_absorbed_by_an_opaque_piece_percent": 33, "daylight_through_a_10_nm_film_percent": 30, "width_of_hyperbolic_range_eV": 0.0, "absorption_of_a_small_sphere_in_water_um2_per_um3": {"400 to 700 nm": 21, "700 to 1350 nm": 4.6}, "mean_interband_ε2_from_800_to_2500_nm": 39}, "structure": {"cell": {"a": 4.51, "b": 13.554, "c": 6.177}, "sites": [["Mg", "2a", 0, 0, 0], ["Mg", "4i", 0, 0.3337, 0], ["Mg", "4j", 0, 0.3303, 0.5], ["Ti", "2d", 0, 0, 0.5], ["Pd", "4l", 0, 0.5, 0.2592], ["Pd", "8n", 0, 0.1615, 0.2511]], "relaxed_in": "r²SCAN", "starting_structure": "a calculated one from the Alexandria database"}, "ground_state": {"method": "r²SCAN", "program": "dft", "energy_above_hull_meV_per_atom": 5, "magnetic_order": "none"}, "notes_on_the_results": {"notes": ["The free electrons' plasma energy is 4.64 eV (5.4 along a, 5.0 along b and 3.4 along c). The plasmon is given for light polarised along a, where the crystal conducts best. With the transitions between bands, the lowest plasmon lies at 7.98 eV, where that polarisation's ε₁ rises through zero and ε₂, with the free electrons' part, is 2.0. By axis, the lowest plasmons are: 7.98 eV along a, 7.98 eV along b and none under 8 eV (a zero at 7.71 eV is too damped) along c.", "For light polarised along a, the ε₂ of the transitions between bands is already over 1 at 0.3 eV, the lowest energy that is looked at, so no onset is given. A clear window, in which it stays under 1 just above the plasmon, is looked for only where the plasmon lies under 5 eV.", "At 633 nm, depending on the polarisation, it reflects 65% along a, 65% along b and 69% along c, a contrast of 4 points.", "The absorption of a small sphere of it in water has no strong, clear peak between 0.5 and 5 eV, but rises to 104 μm² per μm³ by 5 eV. The sphere's plasmon needs ε₁ near −3.5 and a small ε₂.", "From 7.72 eV to 7.98 eV, ε₁ is negative for one polarisation and positive for another. But to count as hyperbolic it has to be larger in size than ε₂ in both, and no such range is 0.05 eV wide. Within that stretch it comes nearest at 7.88 eV, where ε is −0.13 + 2.0i along a, −0.12 + 2.0i along b and 0.13 + 2.0i along c."]}, "run_times": {"this_property": ["r²SCAN single point with independent-particle optics (12 atoms, 320 k-points, 93 empty bands, k·p interpolation between the k-points): 46 min on 4 vCPUs (AMD EPYC 9R45)."]}}